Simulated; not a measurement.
{"formula": "BaAg2AlTe4", "space_group": "I-42m", "property": "optical response and colour of a metal", "method": {"name": "r²SCAN+rVV10", "program": "dft", "known_error": "In our tests on 21 metals, its reflectance near 633 nm missed the measured one by 4 percentage points in the median, but by 19 to 28 in copper, TiN and AuAl₂, and in an earlier test by 38 in VN."}, "notes": ["The spectrum is that of independent particles, without local fields or spin–orbit coupling. The free electrons' damping isn't calculated, but taken as 0.1 eV. The transitions between bands are smeared by 0.1 eV, and their lifetimes, which would smooth peaks and dips, are left out.", "A reflectance is a flat surface's at normal incidence, and the colour is that of its mirror reflection in daylight. They and ε are means over polarisations. The film is free-standing and has that mean ε, and the sunlight is AM1.5G. The sphere is far smaller than the wavelength, and a value for a range is a mean over photon energy.", "r²SCAN+rVV10 puts the filled d bands of Ag too high, so any transitions from them begin too low, in a true metal by some tenths of an eV.", "The lowest plasmon is taken as the first energy at which ε₁ rises through zero with an ε₂ under 2, or under 5 if that zero is sharp. The strongest peak of energy loss can lie far higher. Over 8 eV ε₁ often grazes zero, so the plasmon can be many eV wide, and another zero could have counted. Its energy hasn't been tested against measurement."], "values": {"unscreened_plasma_energy_of_free_electrons_eV": 1.92, "least_unscreened_plasma_energy_over_polarisations_eV": 1.52, "polarisation_of_plasmon_and_onset": "across c", "lowest_plasmon_eV": 12.84, "interband_onset_eV": null, "reflectance_percent": {"450 nm": 30, "550 nm": 24, "633 nm": 23, "650 nm": 22}, "permittivity_at_633_nm": {"ε1": 7.2, "ε2": 2.5}, "interband_ε2": {"0.5 eV": 12, "0.75 eV": 8.6, "1 eV": 4.4, "1.25 eV": 3.0, "1.5 eV": 2.9, "2 eV": 2.6, "3 eV": 6.1, "5 eV": 9.6}, "colour_CIELAB": {"L*": 56, "a*": 1, "b*": -8, "C*": 8}, "sunlight_absorbed_by_an_opaque_piece_percent": 74, "daylight_through_a_10_nm_film_percent": 68, "width_of_hyperbolic_range_eV": 0.0, "absorption_of_a_small_sphere_in_water_um2_per_um3": {"400 to 700 nm": 6.2, "700 to 1350 nm": 5.9}, "mean_interband_ε2_from_800_to_2500_nm": 5.7}, "structure": {"cell": {"a": 7.619, "c": 8.601}, "sites": [["Ag", "4d", 0, 0.5, 0.25], ["Ba", "2a", 0, 0, 0], ["Al", "2b", 0, 0, 0.5], ["Te", "8i", 0.2015, 0.2015, 0.3317]], "relaxed_in": "r²SCAN+rVV10", "starting_structure": "a calculated one from the Alexandria database"}, "ground_state": {"method": "r²SCAN+rVV10", "program": "dft", "energy_above_hull_meV_per_atom": 52, "magnetic_order": "none"}, "notes_on_the_results": {"notes": ["The free electrons' plasma energy is 1.92 eV (2.1 across c and 1.5 along c). The plasmon is given for light polarised across c, where the crystal conducts best. That polarisation's ε₁ first rises through zero at 0.91 eV, but with an ε₂ of 7.1 that is too damped to count as a plasmon. The lowest zero that is sharp, or has little loss, is the plasmon at 12.84 eV.", "Up to 8 eV, the mean ε₂ of the transitions between bands has local peaks of 12 at 0.5 eV, 6.2 at 2.9 eV and 12 at 4.4 eV. For light polarised across c, the ε₂ of the transitions between bands is already over 1 at 0.3 eV, the lowest energy that is looked at, so no onset is given. A clear window, in which it stays under 1 just above the plasmon, is looked for only where the plasmon lies under 5 eV.", "At 633 nm, depending on the polarisation, it reflects 24% across c and 21% along c, a contrast of 3 points.", "Between 0.5 and 5 eV, a small sphere of it in water absorbs with its most prominent peak at 0.91 eV, where its cross-section for each volume is 8.9 μm² per μm³ and ε is 0.08 + 7.1i for the polarisation that absorbs most. By 5 eV that cross-section has risen further, to 40. The sphere's plasmon needs ε₁ near −3.5 and a small ε₂.", "From 4.97 eV to 5.79 eV, ε₁ is negative for one polarisation and positive for another, and that is the widest of several such stretches. But to count as hyperbolic it has to be larger in size than ε₂ in both, and no such range is 0.05 eV wide. Within that stretch it comes nearest at 5.64 eV, where ε is −1.5 + 8.3i across c and 2.1 + 11i along c."]}, "run_times": {"this_property": ["r²SCAN+rVV10 single point with independent-particle optics (8 atoms, 256 k-points, 131 bands, k·p interpolation between the k-points): 3.0 min on 4 vCPUs (Intel Xeon)."]}}